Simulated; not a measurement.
{"formula": "VMnFe2", "space_group": "P4/mmm", "property": "orbital make-up of the electronic states", "method": {"name": "r²SCAN, with Löwdin's projections of the states", "program": "our DFT code", "known_error": "In our tests on 61 crystals, our DFT code and VASP agreed within 0.05 eV on a centre and 1 point on a share nine times in ten, but another choice of orbitals often changes a share by 10 to 60% of itself, and typically moves a centre by 0.1 eV, or by 0.3 for an early metal's d and 0.7 for a metal's p."}, "notes": ["Our DFT code projects the states on free atoms' orbitals, made orthogonal by Löwdin's method, and our own script averages over energy, so counts and shares are approximate.", "A shell's centre is the mean energy of the middle 80% of its filled states, over all its element's atoms, and its marks are the means around their 10% and 90% points. Its count includes its share of the bonds, so a formally empty shell has one too.", "Energies are from the Fermi level, and states are counted down to −12 eV, or −17 for V 3d. A shell may have gaps between its marks, so its centre is a mean and needn't be a level. Weight in a distant band can pull a mark far out, and the centre too.", "Densities of states are of both spins, and are converged to about 5%, except beside narrow peaks and in dips. Those at the Fermi level are averaged over about 0.1 eV, so beside a steep edge they take in its tail.", "The rest of the states lies in shells that aren't named, such as most elements' outer s, or in no orbital, as between the atoms. Most metals' empty p shells aren't projected on, so their neighbours' counts and shares take in part of that weight.", "The remaining notes are on the crystal's structure and ground state.", "r²SCAN puts the magnetic metals Cr, Fe and Co too low in energy beside many of their compounds, so one that has been made can seem unstable, most of all where that element is among its competing phases.", "r²SCAN can give a metal moments that are too large, or that the real one lacks, and can choose the wrong order."], "structure": {"cell": {"a": 4.018, "c": 3.026}, "sites": [["V", "1a", 0, 0, 0], ["Mn", "1c", 0.5, 0.5, 0], ["Fe", "2e", 0, 0.5, 0.5]], "relaxed_in": "r²SCAN", "starting_structure": "a calculated one from the Alexandria database"}, "values": {"filled_shells": {"V 3d": {"electrons_per_atom": 3.9, "centre_eV": -2.43, "lower_mark_eV": -4.1, "upper_mark_eV": -1.0}, "Mn 3d": {"electrons_per_atom": 5.8, "centre_eV": -1.89, "lower_mark_eV": -4.0, "upper_mark_eV": -0.5}, "Fe 3d": {"electrons_per_atom": 6.8, "centre_eV": -2.4, "lower_mark_eV": -4.1, "upper_mark_eV": -0.6}}, "states_at_the_fermi_level_per_eV_per_atom": 0.71, "mean_states_per_eV_per_atom_in_ranges_from_the_fermi_level": {"−1.5 to 0 eV": 1.5, "−0.3 to 0 eV": 0.91, "0 to 0.3 eV": 0.55, "0 to 1.5 eV": 0.83}, "shares_at_the_fermi_level_percent": {"Fe 3d": 44, "Mn 3d": 26, "V 3d": 13, "the rest": 17}, "states_at_the_fermi_level_per_eV_per_atom_of_its_element": {"V 3d": 0.37, "Mn 3d": 0.75, "Fe 3d": 0.63}}, "ground_state": {"method": "r²SCAN", "program": "our DFT code", "energy_above_hull_meV_per_atom": 107, "magnetic_order": "ferrimagnetic"}, "notes_on_the_results": {"notes": ["Within 1.5 eV of the Fermi level the density of states, per eV and atom and averaged over about 0.1 eV, is highest (3.11) at −1.30 eV. It stays above half of that from −1.48 to −1.07 eV. Within 1.5 eV of the Fermi level it is lowest (0.47) at +0.50 eV."]}, "run_times": {"this_property": ["Our DFT code, r²SCAN single point with density of states (4 atoms, 972 k-points, 5,632-point k-mesh for the density of states, spin-polarised): 63 s on 4 vCPUs (Intel Xeon)."]}}